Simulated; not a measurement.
{"formula": "Cs2AgAuH6", "space_group": "I4/mmm", "property": "spin–orbit splittings at the band edges", "method": {"name": "r²SCAN with spin–orbit coupling", "program": "dft", "known_error": "In our tests on 11 semiconductors with no atom heavier than tellurium, r²SCAN's split-off energies were typically 5% under the measured ones (in Carrier and Wei, arXiv:cond-mat/0403409), while its gaps are usually too narrow, and its spin splittings have had only one test against measurement (Sakano et al., arXiv:1205.3005)."}, "notes": ["The bands, and so the gap, were made self-consistent with spin–orbit coupling, with no atom moved.", "The crystal has an inversion, which with time reversal keeps every level twofold, so no band's spins are split.", "Coordinates of k are in the reciprocal axes of the conventional cell.", "The remaining notes are on the crystal's structure and ground state.", "The gap in r²SCAN is typically 20 to 30% too narrow, by our tests."], "structure": {"cell": {"a": 6.289, "c": 9.523}, "sites": [["Cs", "4d", 0, 0.5, 0.25], ["Ag", "2a", 0, 0, 0], ["Au", "2b", 0, 0, 0.5], ["H", "4e", 0, 0, 0.1778], ["H", "8h", 0.3155, 0.3155, 0]], "relaxed_in": "r²SCAN", "starting_structure": "a calculated one, made by putting other elements into a structure from the Materials Project or the Crystallography Open Database and relaxing it with the learned potential PET-OMat"}, "values": {"r²SCAN_gap_without_the_coupling_eV": 2.68, "r²SCAN_gap_with_the_coupling_eV": 2.68, "valence_top_at": "near k = (0.42, 0, 0)", "conduction_bottom_at": "near k = (0.29, 0.28, 0.5)", "valence_spin_splitting_meV": 0, "valence_spin_splitting_coefficient_α_eV_Å": 0, "conduction_spin_splitting_meV": 0, "conduction_spin_splitting_coefficient_α_eV_Å": 0}, "ground_state": {"method": "r²SCAN", "program": "dft", "energy_above_hull_meV_per_atom": 6, "magnetic_order": "none"}, "notes_on_the_results": {"notes": ["Without the coupling, neither edge is a threefold level that lies clear of the other bands, so no split-off energy is given."]}, "run_times": {"this_property": ["r²SCAN+SOC single point with band energies (10 atoms, 75 k-points, with a search for the band edges over many further k-points): 16 s on 16 vCPUs (AMD EPYC)."]}}